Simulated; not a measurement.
{"formula": "Cs2Mg(SO4)2·6H2O", "space_group": "P2_1/c", "property": "band gap", "method": {"name": "HSE06, without phonons or spin–orbit coupling, but for the values that name the coupling", "program": "dft"}, "notes": ["Coordinates of k are in the reciprocal axes of the conventional cell."], "structure": {"cell": {"a": 6.36, "b": 12.817, "c": 9.302, "beta": 106.96}, "sites": [["Cs", "4e", 0.3529, 0.1445, 0.6299], ["Mg", "2a", 0, 0, 0], ["H", "4e", 0.019, 0.6827, 0.6515], ["H", "4e", 0.0754, 0.5963, 0.7748], ["H", "4e", 0.0866, 0.1291, 0.2357], ["H", "4e", 0.3181, 0.0988, 0.2123], ["H", "4e", 0.3117, 0.639, 0.5216], ["H", "4e", 0.3362, 0.561, 0.4009], ["S", "4e", 0.2598, 0.6461, 0.1033], ["O", "4e", 0.0033, 0.1084, 0.8315], ["O", "4e", 0.06, 0.6829, 0.141], ["O", "4e", 0.1605, 0.1083, 0.1616], ["O", "4e", 0.1973, 0.5803, 0.9671], ["O", "4e", 0.2909, 0.5652, 0.4927], ["O", "4e", 0.3899, 0.7371, 0.0806], ["O", "4e", 0.3981, 0.583, 0.2305]], "relaxed_in": "r²SCAN", "starting_structure": "a measured one from the Crystallography Open Database"}, "values": {"band_gap_eV": 6.94, "gap_type": "direct", "valence_top_at": "Γ", "conduction_bottom_at": "Γ", "least_direct_gap_eV": 6.94, "band_gap_with_spin_orbit_eV": 6.94}, "ground_state": {"method": "r²SCAN", "program": "dft", "energy_above_hull_meV_per_atom": 0, "band_gap_eV": 5.78, "magnetic_order": "none"}, "notes_on_the_results": {"notes": ["The valence bands are as high at a point near k = (0.28, 0.06, −0.33), to within 0.01 eV.", "Spin–orbit coupling doesn't change the gap in r²SCAN on this structure, and so is taken not to change HSE06's."], "on_the_method": {"known_error": "In our tests on 19 crystals other than halides to which it gave over 6 eV, HSE06 missed the measured gap, mostly an edge of absorption, by 0.65 eV on average, and was usually too narrow."}}, "run_times": {"this_property": ["HSE06 single point with band energies (62 atoms, 8 k-points, bands at 5 k-points): 30 s on 32 vCPUs (AMD EPYC).", "r²SCAN+SOC single point with band energies (62 atoms, 12 k-points, with a search for the band edges over many further k-points): 34 s on 16 vCPUs (AMD EPYC).", "Together these used 25 vCPU-minutes.", "Of these, the runs added for a study of the band edges with spin–orbit coupling (methods run: r²SCAN+SOC) used 9.1 vCPU-minutes.", "A calculation may also rest on runs that weren't added for it."]}}